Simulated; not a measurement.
{"formula": "YMn2PaO8", "space_group": "C2", "property": "band gap", "method": {"name": "HSE06, without phonons or spin–orbit coupling, but for the values that name the coupling", "program": "dft", "known_error": "In our tests on 44 magnetic insulators of 3d metals, HSE06 missed the measured gap, mostly an edge of absorption, by 0.7 eV on average, and was usually too wide."}, "notes": ["The least direct gap is taken within one spin.", "HSE06's band edges were sought on its k-mesh, at points where the ground state's bands lie at or near their edges, and where its own levels pointed to a narrower gap. So a place that symmetry doesn't fix is usually taken from those bands, and is only rough.", "Excitations within a partly filled d shell can absorb light far below this gap.", "That is with the moments along c, and is only an estimate, since a magnet's band edges may be other states in the two methods.", "Coordinates of k are in the reciprocal axes of the conventional cell.", "The remaining notes are on the crystal's structure and ground state.", "Few compounds of Pa have been made, so a missing competing phase is likelier than usual.", "r²SCAN+U can choose the wrong magnetic order, or give one to a crystal that really has none."], "caution": "The crystal's structure or ground state is in some doubt; see the notes after the results.", "structure": {"cell": {"a": 6.54, "b": 10.699, "c": 4.849, "beta": 126.61}, "sites": [["Y", "2a", 0, 0, 0], ["Mn", "2a", 0, 0.5551, 0], ["Mn", "2b", 0, 0.7074, 0.5], ["Pa", "2b", 0, 0.2841, 0.5], ["O", "4c", 0.1425, 0.4296, 0.8984], ["O", "4c", 0.155, 0.8327, 0.413], ["O", "4c", 0.2276, 0.5967, 0.4744], ["O", "4c", 0.2318, 0.6705, 0.9787]], "relaxed_in": "r²SCAN+U (U = 1.7 eV on Mn)", "starting_structure": "a calculated one from the Alexandria database"}, "values": {"band_gap_eV": 2.87, "gap_type": "indirect", "valence_top_at": "Γ", "conduction_bottom_at": "near k = (0.03, 0.98, 0.33)", "least_direct_gap_eV": 2.99, "least_direct_gap_at": "near k = (0.05, 1, 0.32)", "band_gap_with_spin_orbit_eV": 2.83, "sizes_of_the_largest_moments_within_atomic_spheres_μB": {"Mn": 2.62}}, "ground_state": {"method": "r²SCAN+U", "program": "dft", "energy_above_hull_meV_per_atom": 92, "band_gap_eV": 1.74, "band_gap_with_spin_orbit_eV": 1.7, "magnetic_order": "ferromagnetic"}, "notes_on_the_results": {"notes": ["Both edges belong to the majority spin.", "The gap with spin–orbit coupling is HSE06's, less the 0.04 eV that the coupling takes from the gap in r²SCAN+U on this structure.", "The remaining notes are on the crystal's structure and ground state.", "The crystal's relaxation moved far from the starting structure.", "The crystal's relaxation began in space group I-4 with 12 atoms in the primitive cell, and didn't keep that symmetry.", "The gap depends on the magnetic order: on the k-points of the final runs in r²SCAN+U, an order with opposed spins at +1.6 meV per Mn has a gap about 0.4 eV wider than the given order's."]}, "run_times": {"this_property": ["HSE06 single point with band energies (12 atoms, 60 k-points, bands at 9 k-points, spin-polarised): 3.4 min on 16 vCPUs (Intel Xeon)."]}}